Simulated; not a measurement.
{"formula": "Cs3La3ZrSe8", "space_group": "R-3m", "property": "effective masses", "method": {"name": "r²SCAN+rVV10 without spin–orbit coupling or phonons, as the bare bands' conductivity masses, averaged over each edge's carriers at 300 K", "program": "The DFT code and BoltzTraP2 26.3.1", "known_error": "In our tests against HSE06 with spin–orbit coupling, r²SCAN's mean masses were 8% off for the electrons of 12 semiconductors and 13% off for the holes of nine, which were mostly too light."}, "notes": ["A carrier's mass is the harmonic mean over directions.", "The distance to the next band is the least at one k-point, among the states within 0.1 eV of the edge.", "Spin–orbit coupling splits a degenerate valence top, and can make the holes' density-of-states mass lighter.", "The remaining notes are on the crystal's structure and ground state.", "The gap in r²SCAN+rVV10 is typically 20 to 30% too narrow, by our tests."], "structure": {"cell": {"a": 8.621, "c": 25.359}, "sites": [["Cs", "9d", 0.5, 0, 0.5], ["La", "9e", 0.5, 0, 0], ["Zr", "3a", 0, 0, 0], ["Se", "6c", 0, 0, 0.2685], ["Se", "18h", 0.1524, 0.8476, 0.0605]], "relaxed_in": "r²SCAN+rVV10", "starting_structure": "a calculated one from the Alexandria database"}, "values": {"electron_mass_mₑ": 0.74, "electron_masses_by_direction_mₑ": {"in the ab plane": 0.6, "along c": 1.4}, "electron_density_of_states_mass_mₑ": 0.73, "effective_density_of_conduction_states_at_300_K_per_cm3": 1.6e+19, "conduction_bottom_at": "Γ", "distance_to_the_next_conduction_band_eV": 0.27, "hole_mass_mₑ": 1.1, "hole_masses_by_direction_mₑ": {"in the ab plane": 0.8, "along c": 9.1}, "hole_density_of_states_mass_mₑ": 2.4, "effective_density_of_valence_states_at_300_K_per_cm3": 9.2e+19, "valence_top_at": "Γ", "distance_to_the_next_valence_band_eV": 0.0}, "ground_state": {"method": "r²SCAN+rVV10", "program": "dft", "energy_above_hull_meV_per_atom": 35, "magnetic_order": "none"}, "notes_on_the_results": {"notes": ["Two bands meet at the valence top, to within 5 meV."]}, "run_times": {"this_property": ["r²SCAN+rVV10 single point with band energies, 6 runs (15 atoms, 25 k-points): from 4 s (bands at 17 k-points) to 1.8 min (bands at 320 k-points) on 16 vCPUs, summing to 4.7 min.", "BoltzTraP2, band interpolation and Boltzmann transport (15 atoms, 9 bands, 461 irreducible k-points): 8 s on 4 vCPUs (AMD EPYC).", "Together these used 76 vCPU-minutes."]}}